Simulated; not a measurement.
{"formula": "Mg14ZnSb", "space_group": "Amm2", "property": "plasma frequency and Fermi velocity", "method": {"name": "r²SCAN", "program": "The DFT code and BoltzTraP2 26.3.1", "known_error": "In our tests on 28 metals, its plasma frequencies missed the measured ones by 13% in the median and were mostly too high, most of all in the magnets Fe and FeSn, at 1.7 and 2.6 times the measured."}, "notes": ["BoltzTraP2 interpolated the bands from 13422 irreducible k-points. The sums over the Fermi surface are at 300 K, without spin–orbit coupling. The plasma frequency is Drude's, unscreened. All electrons are taken to have one mean free path λ, which isn't calculated. Correlations that make electrons heavier are left out."], "caution": "The crystal's structure or ground state is in some doubt; see the notes after the results.", "structure": {"cell": {"a": 10.167, "b": 6.425, "c": 10.82}, "sites": [["Mg", "2a", 0, 0, 0], ["Mg", "2a", 0, 0, 0.4994], ["Mg", "4c", 0.2477, 0, 0.6716], ["Mg", "4c", 0.2535, 0, 0.17], ["Mg", "4d", 0, 0.2496, 0.2521], ["Mg", "4e", 0.5, 0.25, 0.7478], ["Mg", "8f", 0.2588, 0.2439, 0.9218], ["Zn", "2b", 0.5, 0, 0.0064], ["Sb", "2b", 0.5, 0, 0.5023]], "relaxed_in": "r²SCAN", "starting_structure": "a calculated one from the Alexandria database"}, "values": {"plasma_frequency_eV": 4.55, "rms_fermi_velocity_1e5_m_per_s": 7.13, "resistivity_times_mean_free_path_1e-16_ohm_m2": 17.9, "lowest_plasma_frequency_eV": 4.24, "highest_plasma_frequency_eV": 4.84, "resistivity_times_mean_free_path_along_best_axis_1e-16_ohm_m2": 15.9, "resistivity_times_mean_free_path_along_worst_axis_1e-16_ohm_m2": 20.4}, "ground_state": {"method": "r²SCAN", "program": "dft", "energy_above_hull_meV_per_atom": 75, "magnetic_order": "none"}, "notes_on_the_results": {"notes": ["The plasma frequency is 4.84 eV along a, 4.54 along c and 4.24 along b, with a root mean square of 4.55. On their own k-mesh, these sums have 0.34 states per eV and atom at the Fermi level.", "The resistivity times λ is 15.9 × 10⁻¹⁶ Ω m² along a, 17.9 along c and 20.4 along b, with a harmonic mean of 17.9.", "The remaining notes are on the crystal's structure and ground state.", "Another structure of this formula, one from the Materials Project in space group P-6m2, lies 8 meV per atom below the crystal."]}, "run_times": {"this_property": ["r²SCAN single point with band energies, 22 runs (16 atoms, 120 k-points): from 28 s (bands at 115 k-points) to 4.0 min (bands at 1,678 k-points) on 16 vCPUs, summing to 47 min.", "BoltzTraP2, band interpolation and Boltzmann transport, 5 runs (16 atoms): from 5 s (9 bands, 52 irreducible k-points) to 27 s (10 bands, 1,799 irreducible k-points) on 4 vCPUs (AMD EPYC), summing to 51 s.", "BoltzTraP2, band interpolation and Boltzmann transport, 2 runs (16 atoms, 10 bands): 73 s (4,991 irreducible k-points) and 12 min (13,422 irreducible k-points) on 32 vCPUs.", "Together these used 20 vCPU-hours."]}}